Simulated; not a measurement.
{"formula": "Ba3Gd4O9", "space_group": "R32", "property": "band gap", "method": {"name": "HSE06, without phonons or spin–orbit coupling", "program": "dft"}, "notes": ["HSE06 with spin–orbit coupling isn't set up here for magnets.", "The remaining notes are on the crystal's structure and ground state.", "r²SCAN can choose the wrong magnetic order, or give one to a crystal that really has none."], "caution": "The crystal's structure or ground state is in some doubt; see the notes after the results.", "structure": {"cell": {"a": 6.166, "c": 25.814}, "sites": [["Ba", "3a", 0, 0, 0], ["Ba", "6c", 0, 0, 0.4163], ["Gd", "6c", 0, 0, 0.1557], ["Gd", "6c", 0, 0, 0.2818], ["O", "9d", 0.4266, 0, 0], ["O", "18f", 0.0134, 0.5805, 0.4438]], "relaxed_in": "r²SCAN", "starting_structure": "a calculated one, made by putting other elements into a structure from the Materials Project or the Crystallography Open Database and relaxing it with the learned potential PET-OMat"}, "values": {"band_gap_eV": 4.6, "gap_type": "direct", "valence_top_at": "Γ", "conduction_bottom_at": "Γ", "least_direct_gap_eV": 4.6, "band_gap_with_spin_orbit_eV": null}, "ground_state": {"method": "r²SCAN", "program": "dft", "energy_above_hull_meV_per_atom": 33, "band_gap_eV": 3.54, "magnetic_order": "antiferromagnetic", "kind_of_order_is_decided_in_this_method": false}, "notes_on_the_results": {"notes": ["The remaining notes are on the crystal's structure and ground state.", "The magnetic order is undecided, since the lowest states are too close to rank with confidence.", "The gap depends on the order: in r²SCAN and on the same k-points, another state, with a net moment of 14.0 μB per formula unit, has a gap that is 0.19 eV narrower."], "on_the_method": {"known_error": "In our tests on crystals other than halides to which it gave 4 to 6 eV, HSE06 missed 14 measured band gaps by 0.4 eV on average, nearly always too narrow, and 28 edges of absorption by as much, either way."}}, "run_times": {"this_property": ["HSE06 single point with band energies (16 atoms, 25 k-points, bands at 4 k-points, spin-polarised): 63 s on 16 vCPUs (AMD EPYC)."]}}